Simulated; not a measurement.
{"formula": "Pd3As", "space_group": "I-4", "property": "surface energy and work function", "of": {"face": "(1 0 1)", "terminations": ["Pd, with Pd at 0.12 Å and PdAs at 0.68 Å beneath it as cut", "As, with Pd at 0.15 Å beneath it as cut"]}, "method": {"name": "r²SCAN on a slab", "program": "dft", "known_error": "In our r²SCAN tests, work functions were 0.2 eV too low on average and up to 0.7 (37 faces of 16 crystals), and five elements' mean surface energies within 21% of measurement; compounds' are untested."}, "notes": ["The surface stress is rough: in our test on one face of a metal, it went from 0.8 to 1.9 N/m with the mesh and the thickness.", "The cut breaks 37.4 Pd–Pd (2.72 to 3.17 Å) and 14.2 Pd–As (2.48 to 2.55 Å) bonds per nm², for the two new faces together.", "The slab's two sides differ, so its energy and stress are their means, and any pair of numbers is in the order of the terminations.", "The slab is bare and stoichiometric. A learned potential (PET-OMat) chose its cut and starting positions, from which r²SCAN relaxed it, with its middle held. A reconstruction may have been missed, and no other thickness was tried."], "caution": "The crystal's structure or ground state is in some doubt; see the notes after the results.", "structure": {"cell": {"a": 10.06, "c": 4.842}, "sites": [["Pd", "8g", 0.0322, 0.1352, 0.2273], ["Pd", "8g", 0.076, 0.6119, 0.0103], ["Pd", "8g", 0.1723, 0.7208, 0.4947], ["As", "8g", 0.0446, 0.2181, 0.7297]], "relaxed_in": "r²SCAN", "starting_structure": "a calculated one from the Materials Project", "slab": {"atoms": 48, "thickness_A": 13.1, "surface_cell": {"a": 7.51, "b": 7.51, "gamma": 84.0}}}, "values": {"mean_surface_energy_J_per_m2": 1.3, "work_function_eV": [4.72, 4.85], "mean_tensile_surface_stress_averaged_over_directions_N_per_m": 1.6, "outer_atoms_move_out_from_slab_middle_A": [{"Pd": -0.22}, {"As": -0.04}]}, "ground_state": {"method": "r²SCAN", "program": "dft", "energy_above_hull_meV_per_atom": 0, "magnetic_order": "none"}, "notes_on_the_results": {"notes": ["Another cut of this face gives 1.28 J/m², as the mean of its two sides.", "The remaining notes are on the crystal's structure and ground state.", "Learned potentials relaxed some other structures of this formula and put them higher, and DFT didn't calculate them, so one may still be lower."]}, "run_times": {"this_property": ["The learned potential PET-OMat, first guess at the structure, which DFT may not use (16 atoms): 10 s on 4 vCPUs (AMD EPYC).", "The learned potential PET-OMat, screening and relaxations of candidate slabs, 3 runs (at most 112 atoms): from 1.7 min (1 face) to 4.6 min (15 faces) on 16 vCPUs (AMD EPYC), summing to 9.3 min.", "r²SCAN relaxation in a fixed cell, 4 runs (cell with vacuum): from 92 s (32 atoms, 64 k-points, 5 steps) to 2.9 min (48 atoms, 25 k-points, 5 steps) on 16 vCPUs (AMD EPYC), summing to 9.1 min.", "r²SCAN single point, 7 runs: from 86 s (32 atoms, 144 k-points, cell with vacuum) to 3.1 min (48 atoms, 64 k-points, cell with vacuum) on 16 vCPUs (AMD EPYC), summing to 16 min.", "Together these used 9.2 vCPU-hours.", "These runs were for 4 cuts of its faces together."]}}